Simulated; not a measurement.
{"formula": "Gd5In3", "space_group": "I4/mcm", "property": "magnetic ground state among collinear orders", "method": {"name": "r²SCAN", "program": "dft", "known_error": "On compounds whose moments are Gd's in our tests, it told rightly whether a magnet has a net moment or is an antiferromagnet in 74 of 88, and gave a net moment to 14 of the 68 antiferromagnets. Its competing phases and elements may have used any of our builds. Put on one zero, their energies agreed within 0.13 meV per atom in nine of ten, but about one magnetic run in fifty ended in another state."}, "notes": ["The moments are spins alone, and a site's is that within a sphere whose radius is about 0.4 of its atom's shortest bond.", "A label such as Gd1 counts that element's sites, in the structure's order.", "r²SCAN can choose the wrong magnetic order in a metal."], "caution": "Some of these results are doubtful; see the notes after them.", "structure": {"cell": {"a": 12.37, "c": 6.105}, "sites": [["Gd", "4b", 0, 0.5, 0.25], ["Gd", "16k", 0.0822, 0.219, 0], ["In", "4a", 0, 0, 0.25], ["In", "8h", 0.1617, 0.6617, 0]], "relaxed_in": "r²SCAN", "starting_structure": "a calculated one from the Open Quantum Materials Database"}, "values": {"magnetic_order": "antiferromagnetic", "kind_of_order_is_decided_in_this_method": true, "net_moment_μB_per_formula_unit": 0.0, "site_moments_μB": {"Gd1": [7.41, -7.41], "Gd2": [7.32, -7.32], "In2": [0.12, -0.12]}, "list_of_orders": [{"order": "the ground state's order (spins opposed in none of the Gd1–Gd1 pairs at 3.01 Å, none of the Gd2–Gd2 pairs at 3.50 Å and half at 3.85 Å)", "energy_meV_per_magnetic_atom": -13.4}, {"order": "spins opposed in none of the Gd1–Gd1 pairs at 3.01 Å, none of the Gd2–Gd2 pairs at 3.50 Å and all at 3.85 Å", "energy_meV_per_magnetic_atom": -4.3}, {"order": "parallel spins", "energy_meV_per_magnetic_atom": 0}, {"order": "spins opposed in all of the Gd1–Gd1 pairs at 3.01 Å, half of the Gd2–Gd2 pairs at 3.50 Å and half at 3.85 Å", "energy_meV_per_magnetic_atom": 21}]}, "ground_state": {"method": "r²SCAN", "program": "dft", "energy_above_hull_meV_per_atom": 9}, "notes_on_the_results": {"notes": ["By their coarse meshes of k-points, the list's energies can be several meV off.", "Spins are parallel out to 3.67 Å, and opposed in half of the Gd2–Gd2 pairs at 3.88 Å and in none of the Gd1–Gd2 pairs at 3.93 Å.", "This is the lowest state found from 76 collinear starts. The list's distances and energies, per Gd, are from rougher runs with fewer k-points, on the structure relaxed from parallel spins. With the two compared states relaxed and with the full k-points, this state lies 14.9 meV per Gd below parallel spins. The list leaves out further states, from +0.3 up.", "In its magnetic order, a distortion strains the crystal by up to 0.2% and shifts atoms by up to 0.01 Å, which is averaged out in the structure that is given."]}}